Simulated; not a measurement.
{"formula": "MgPd4In3", "space_group": "I4/mmm", "property": "Bader charges", "method": {"name": "r²SCAN, with Bader's analysis of the density", "program": "our DFT code", "known_error": "In our tests on over 100 crystals, our DFT code's and VASP's mean charges of an element differed by 0.01 e in the median, and by about 0.3 e at most, in perchlorates, where our DFT code's match a calculation with all the electrons."}, "notes": ["Sites are numbered by element in the order of the structure's list, and are given only where an element's atoms differ by 0.05 e or more.", "A Bader charge is not an oxidation state: in a salt it's usually smaller, and in an alloy it also counts how the atoms share the space.", "Our own script averages the atoms' charges, and gives any maximum of the density on a bond between two like atoms of a non-metal or metalloid to those atoms.", "Electrons between the atoms, as in an electride, count as an atom's unless the density has a maximum there."], "structure": {"cell": {"a": 4.591, "c": 12.94}, "sites": [["Mg", "2a", 0, 0, 0], ["Pd", "8g", 0, 0.5, 0.1248], ["In", "2b", 0, 0, 0.5], ["In", "4e", 0, 0, 0.2482]], "relaxed_in": "r²SCAN", "starting_structure": "a calculated one from the Alexandria database"}, "values": {"mean_charges_e": {"Mg": 1.61, "Pd": -0.82, "In": 0.55}, "charges_of_unlike_sites_e": {"In1": 0.48, "In2": 0.59}, "mean_basin_volumes_Å3": {"Mg": 5.7, "Pd": 20.2, "In": 16.6}}, "ground_state": {"method": "r²SCAN", "program": "our DFT code", "energy_above_hull_meV_per_atom": 2, "magnetic_order": "none"}, "run_times": {"this_property": ["Our DFT code, r²SCAN single point with Bader charges (8 atoms, 800 k-points): 19 s on 4 vCPUs (AMD EPYC)."]}}